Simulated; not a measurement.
{"formula": "SrBiO3", "space_group": "P2_1/c", "property": "barrier to an ion's migration", "of": {"ion": "Sr", "charge": 2, "mechanism": "vacancy", "path": "the easiest"}, "method": {"name": "HSE06 in a supercell, on paths from nudged elastic bands in the learned potential PET-MAD", "program": "The DFT code, with UPET 0.3.1 and ASE 3.30 for the paths", "known_error": "In our tests on 21 barriers of charged defects in insulators, nearly all of them vacancies, HSE06 missed the measured one by 0.16 eV on average and was too low in 17, where r²SCAN missed by 0.13 eV."}, "notes": ["The barrier is the least energy, above the lowest form of one isolated vacancy, at which the hops that were found join into an endless path. The energy to make the vacancy, its binding to other defects, and zero-point motion are left out.", "The supercell has 80 atoms and repeats every 11.9 Å, with the crystal's lattice held. The vacancy is made by removing Sr²⁺, against a uniform background charge, so no polaron goes with it. The lattice is r²SCAN's, and HSE06's own could give another barrier. The potential has no notion of charge, so its own energies may be those of another charge.", "The potential's own values and the size corrections come from structures that the learned potential PET-MAD relaxed and DFT didn't. The potential was trained on r²SCAN, and has no notion of charge.", "Each energy has its own size correction, for the strain between the defect and its periodic copies, which the potential finds in a cell of 320 atoms. By a sum over point charges, the charge's interaction with its copies makes the barrier too high by about 0.8 eV divided by the static permittivity, which wasn't calculated.", "HSE06 samples the supercell's whole zone with a mesh of 4 k-points.", "Fixed settings of the search for hops, unless a run says otherwise: BFGS relaxes the defect's forms to 0.015 eV/Å or for 150 steps, whichever comes first. A band starts with 5 to 9 images between its ends, and has springs of 1 eV/Å² and the improved tangent. FIRE moves it to 0.3 eV/Å or for 25 steps, and then, with its top image climbing and looser limits for the others, to 0.04 eV/Å or for 80 steps. A band that passes a resting place is split there. A top image that hasn't settled is then moved on its own, by BFGS. A hop is given up if its ends relax to other places, if over 0.12 eV/Å is left on its top image, or if an atom jumps over 2.2 Å between images. In a larger cell BFGS relaxes each form and saddle to 0.01 eV/Å or for 110 steps, with a saddle kept from moving along its band. Any band still running 120 minutes into the search is stopped, and so is any relaxation at 180 minutes.", "Fixed settings of DFT's correction of a hop: it takes up to 10 quasi-Newton steps, which start from the potential's force constants and move no atom over 0.2 Å. They end once the next is predicted to change the energy by under 0.02 eV, or 0.06 after the last that is allowed, and that change is added. A saddle whose first forces reach 0.15 eV/Å (rms) is also tested by a step off it, if any step is left. HSE06 takes its own such steps after the semilocal functional's, from that one's geometry and force constants wherever it has settled the cell.", "The values leave out spin–orbit coupling.", "The remaining notes are on the crystal's structure and ground state.", "With spin–orbit coupling a gap in r²SCAN is usually too narrow, so it needn't be nearer the real one than the gap without."], "caution": "Some of these results are doubtful; see the notes after them.", "values": {"barrier_eV": 1.9, "path_crosses_the_crystal": "along b", "hops_calculated_in_DFT": [{"between": "two Sr sites", "length_Å": 4.39, "direction": "along ⟨110⟩", "saddle_above_the_lowest_form_eV": 1.9}, {"between": "two Sr sites", "length_Å": 4.31, "saddle_above_the_lowest_form_eV": 2.0}, {"between": "two Sr sites", "length_Å": 4.28, "saddle_above_the_lowest_form_eV": 2.06}, {"between": "two Sr sites", "length_Å": 4.15, "direction": "along ⟨110⟩", "saddle_above_the_lowest_form_eV": 2.2}], "neighbours_of_the_moving_ion": {"at_the_limiting_saddle": "4 O at 2.36 to 2.48 Å and 4 Bi at 3.20 to 3.31 Å", "nearest_other_atom_there": "O at 3.30 Å", "nearest_O_there_had_they_not_moved": "1.69 to 2.61 Å", "nearest_O_when_it_is_on_its_lattice_site": "6 at 2.50 to 2.82 Å"}, "size_correction_in_the_barrier_eV": -0.05, "by_the_learned_potential_alone": {"barrier_eV": 2.17, "energies_along_the_limiting_hop_without_size_correction_eV": [0.0, 0.18, 0.74, 1.68, 2.22, 1.91, 1.31, 0.9, 0.57, 0.22, 0.01], "limiting_hop_bows_by_Å": 0.4}}, "structure": {"cell": {"a": 5.947, "b": 6.128, "c": 10.363, "beta": 124.94}, "sites": [["Sr", "4e", 0.2366, 0.0502, 0.7507], ["Bi", "2a", 0, 0, 0], ["Bi", "2d", 0.5, 0, 0.5], ["O", "4e", 0.1298, 0.2154, 0.4413], ["O", "4e", 0.2345, 0.6932, 0.4476], ["O", "4e", 0.3419, 0.0417, 0.2376]], "relaxed_in": "r²SCAN", "starting_structure": "a measured one from the Crystallography Open Database"}, "ground_state": {"method": "r²SCAN", "program": "dft", "energy_above_hull_meV_per_atom": 0, "magnetic_order": "none"}, "notes_on_the_results": {"notes": ["For comparison, r²SCAN by the DFT code puts the limiting saddle 2.09 eV above the same form of the vacancy, with the same correction for the cell's size, where HSE06 has 1.90.", "On the vacancy as r²SCAN had relaxed it, HSE06 found forces of 0.20 eV/Å (rms), and took 1 step, which moved atoms by up to 0.07 Å. On the saddle as r²SCAN had relaxed it, HSE06 found forces of 0.21 eV/Å (rms), and took 1 step, which moved atoms by up to 0.07 Å.", "HSE06's barrier was sought only for the easiest path. In the semilocal functional, the easiest path takes 2.09 eV, and joining hops into one network in all three directions takes 2.23 eV, by a calculation that rests partly on structures which only the potential relaxed.", "In the supercell the potential has 2.22 eV for the saddle that limits its own easiest path, and on the same structures, with no atom moved, a second potential, PET-OMat, has 2.42 eV.", "The search follows a limited number of forms and hops, and can miss a lower path. Of 8 candidate hops, 4 were followed to a saddle.", "The remaining notes are on the crystal's structure and ground state.", "Learned potentials relaxed some other structures of this formula and put them higher, and DFT didn't calculate them, so one may still be lower.", "At its size, the gap in r²SCAN is typically 20 to 40% too narrow, by our tests, and can be under half the real one."]}, "run_times": {"this_property": ["HSE06 single point, 15 runs: from 21 s (20 atoms, 36 k-points) to 79 s (79 atoms, 4 k-points, charged cell) on 16 vCPUs (AMD EPYC), summing to 17 min.", "r²SCAN single point (20 atoms, 36 k-points): 10 s on 4 vCPUs (AMD EPYC).", "r²SCAN single point, 17 runs (79 atoms, 4 k-points, charged cell): 14 to 20 s each on 16 vCPUs (AMD EPYC), summing to 4.6 min.", "The learned potential PET-MAD, relaxations and nudged elastic bands for a vacancy's hops (79 atoms, at least 4 paths, minima and saddles relaxed again with 319 atoms): 4.5 min on 16 vCPUs (Intel Xeon).", "The learned potential PET-MAD, finite-difference Hessian to precondition DFT's steps, 5 runs (79 atoms): 91 s to 1.8 min each on 4 vCPUs (AMD EPYC), summing to 8.1 min.", "Together these used 7.5 vCPU-hours."]}}